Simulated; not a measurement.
{"formula": "C7H6N4Zn", "space_group": "C2/c", "property": "relaxed structure and formation energy", "method": {"name": "r²SCAN+rVV10", "program": "dft", "known_error": "On molecular and organic crystals with hydrogen in our tests, none with a Hubbard U, it put 14 formation energies 0.1 eV per atom below their measured enthalpies, and made volumes 5% too small, on average. Its competing phases and elements may have used one too. Put on one zero, their energies agreed within 0.13 meV per atom in nine of ten, but about one magnetic run in fifty ended in another state."}, "notes": ["The hull is built from a list of measured and predicted phases of these elements, in the same method. Most of those were relaxed by a learned potential and then loosely by DFT, which in a few left the potential's cell as it was.", "The formation energy leaves out zero-point energy, which matters with so much hydrogen.", "An organic compound can lie far above the hull and still keep, since its bonds change only over high barriers.", "The groups are judged by their atoms' distances, and leave out bonds to metals.", "A label such as C1 counts that element's sites, in the structure's order.", "The formation energy is relative to hcp Zn, graphite, N₂ molecules and H₂ molecules.", "Our list of phases has no other structure of this formula, so none was compared.", "The gap in r²SCAN+rVV10 is typically 20 to 30% too narrow, by our tests."], "structure": {"cell": {"a": 9.575, "b": 14.187, "c": 7.054, "beta": 118.6}, "sites": [["Zn", "4e", 0, 0.0217, 0.25], ["C", "4e", 0, 0.7179, 0.25], ["C", "8f", 0.1469, 0.3407, 0.8223], ["C", "8f", 0.2166, 0.4009, 0.9999], ["C", "8f", 0.2445, 0.3495, 0.7278], ["N", "8f", 0.1353, 0.0904, 0.1579], ["N", "8f", 0.1538, 0.0582, 0.9901], ["H", "8f", 0.0128, 0.2358, 0.8813], ["H", "8f", 0.1804, 0.4171, 0.12], ["H", "8f", 0.2337, 0.317, 0.5827]], "relaxed_in": "r²SCAN+rVV10", "before_relaxation": {"source": "a measured one from the Crystallography Open Database", "space_group": "C2/c", "cell": {"a": 9.571, "b": 14.558, "c": 7.111, "beta": 118.26}, "sites": [["Zn", "4e", 0, 0.0202, 0.25], ["C", "4e", 0, 0.7126, 0.25], ["C", "8f", 0.1469, 0.3446, 0.822], ["C", "8f", 0.2108, 0.4005, 0.9961], ["C", "8f", 0.2395, 0.3497, 0.7248], ["N", "8f", 0.1393, 0.0913, 0.1613], ["N", "8f", 0.157, 0.0599, 0.9936], ["H", "8f", 0.0097, 0.249, 0.8966], ["H", "8f", 0.1703, 0.4101, 0.0933], ["H", "8f", 0.2225, 0.3177, 0.5994]]}}, "values": {"formation_energy_eV_per_atom": -0.005, "energy_above_hull_meV_per_atom": 208, "cohesive_energy_eV_per_atom": 4.94, "band_gap_eV": 4.34, "gap_is_direct": false, "least_direct_gap_eV": 4.38, "density_g_per_cm3": 1.67, "volume_Å3_per_atom": 11.68, "magnetic_order": "none", "covalent_groups_of_non_metals_per_formula_unit": {"C7H6N4": 1}, "dimensions_of_bonding": 2, "is_polar": false, "nearest_neighbours_Å": {"C–H": 1.08, "C–N": 1.34, "C–C": 1.39, "Zn–N": 1.96}, "neighbours": {"Zn": "4 N (2 at 1.96 and 2 at 1.98 Å) [ZnN₄ tetrahedron, angles 103 to 120°]", "C1": "2 H at 1.09 Å (106° apart) and 2 C at 1.50 Å (C–C–C 113°)", "C2": "3 C (2 at 1.39 and 1 at 1.50 Å)", "C3 and C4": "1 H at 1.08 Å, 1 N at 1.34 to 1.35 Å and 1 C at 1.39 Å (N–C–C 110°)", "N1 and N2": "1 C at 1.34 to 1.35 Å, 1 N at 1.36 Å (C–N–N 108°) and 1 Zn at 1.96 to 1.98 Å", "H1, H2 and H3": "1 C at 1.08 to 1.09 Å"}, "shortest_distances_of_other_pairs_Å": {"Zn–Zn": 3.58}, "lowest_mixture_of_other_formulas": [{"formula": "Zn(NH2)2", "space_group": "I4_1/acd", "share_of_atoms": 0.389, "formation_energy_eV_per_atom": -0.384, "structure_is_from": "the Materials Project"}, {"formula": "C", "share_of_atoms": 0.333}, {"formula": "C3H6N6", "space_group": "P2_1/c", "share_of_atoms": 0.278, "formation_energy_eV_per_atom": -0.23}], "energy_above_that_mixture_meV_per_atom": 208}, "measured": ["Measured at 298 K: a = 9.571 Å, b = 14.558 Å, c = 7.111 Å and β = 118.26° (Timokhin et al., Crystal Growth & Design, 2015; COD 4513060). The relaxed volume is 3.6% smaller. In the measured cell, the relaxed fractional coordinates put every atom but H within 0.08 Å of its measured place, and every H within 0.23 Å. A measured place of H is often rough, above all where it was found with X-rays, which hardly see H and put it too near the atom that it is bonded to.", "Measured: volume 12.12 Å³/atom (298 K, diffraction)."], "notes_on_the_results": {"notes": ["DFT reaches this structure both by itself and after a learned potential has taken the relaxation's first steps. No distortion of lower symmetry was looked for, except any that an order of spins or orbitals brings, so the crystal may be unstable against one.", "The strongest bonds, judged by their lengths, form layers, and the shortest contact between those is H–H at 2.33 Å. Between atoms other than H it is C–C at 3.47 Å.", "No moments survive from a start with parallel spins.", "The band gap is indirect, from a point near k = (0.44, 0.93, −0.38) to the zone-boundary point k = (0, 1, 0). The least direct gap lies at the zone-boundary point k = (0, 1, 0). Here k is in the reciprocal axes of the conventional cell."]}, "run_times": {"relaxation_and_ground_state": ["The learned potential PET-MAD, first guess at the structure, which DFT may not use (36 atoms): 19 s on 4 vCPUs (Intel Xeon).", "r²SCAN+rVV10 single point, 2 runs (36 atoms, 24 k-points, spin-polarised): 8 to 13 s each on 16 vCPUs (AMD EPYC).", "r²SCAN+rVV10 relaxation, 4 runs (36 atoms): from 11 s (16 k-points, 7 steps) to 23 s (24 k-points, 13 steps) on 16 vCPUs, summing to 64 s.", "r²SCAN+rVV10 single point with band energies, 2 runs (36 atoms, 24 k-points): 7 s (bands at 28 k-points) and 16 s (bands at 66 k-points) on 16 vCPUs (AMD EPYC).", "Together these used 30 vCPU-minutes."]}}